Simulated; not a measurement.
{"material": "amorphous Ge₁₃S₅₀Te₃₇", "nominal_atomic_percent": {"Ge": 13.0, "S": 50.0, "Te": 37.0}, "how_its_cells_were_made": "A learned potential (a NEP) cooled 6 melts of about 100 atoms (starting temperature 1200 K) at 0.7 K/ps, under 0.3 GPa, and another, PET-MAD, annealed them. VASP, in r²SCAN+rVV10 without spin, then relaxed each glass's atoms and volume at 0 K. The melts were cooled under a load, which was chosen to bring six trial glasses near their measured densities. So fast a quench leaves more disorder than a real glass has, and the composition may really crystallise or unmix.", "cells": 5, "density": {"method": "The volume that VASP's r²SCAN+rVV10 gave after the learned potential's quench.", "known_error": "It was about 4% under the measured density in 32 chalcogenide glasses and films.", "g_per_cm3": 3.95}, "thermal_conductivity": {"method": "Calculated by the harmonic theory of Allen and Feldman, in r²SCAN+rVV10 without spin, by our plane-wave PAW DFT code. That relaxed each cell's atoms again at its volume, to 0.003 eV/Å, and found its force constants by perturbation theory, at 300 eV and Γ. They were interpolated to 4×4×4 wavevectors, with the long-ranged forces of the Born charges. Those forces are left out in cells 1, 2, 3 and 4, and the levels there are smeared by 0.05 eV. A mode's diffusivity sums its couplings to the others by the heat flux, and we gave that sum's delta function a Gaussian's standard deviation of 0.43 to 0.45 meV, which is four spacings of the lower half of the modes. The modes have Bose–Einstein statistics, and the structure is frozen at every temperature. Anharmonicity, the long free paths of sound waves, any electrons' heat and a film's interfaces are left out.", "known_error": "It usually reads low, and it failed its check on changes. For about 35 chalcogenide glasses and films at room temperature, it gave a median of about 0.75 of the measured value, and 0.6 to 1.15 for eight in ten. Most bulk selenides read about 0.7, as did Ge₂Sb₂Te₅, the best-measured film, while one laboratory's films and two Te-rich glasses mostly read high. It followed the changes among bulk Ge–Ga–Se glasses, but among like tellurides it did worse than assuming none. Other temperatures are unchecked, and many such glasses soften or crystallise below 600 K.", "numerical_tests": "In tests on about ten chalcogenide cells, another k-point moved the value at 300 K by up to 4%, and the recommended 500 eV by about 1% at most. Leaving out the Born charges' forces lowered it by 2 to 6%. VASP's force constants, with our own sum, gave 7% more in one cell. Twice the atoms moved GeSe₂'s by −1 ± 3%.", "cautions": ["Some of these results are doubtful; see the notes after them."], "at_300_k_w_per_m_k": 0.13, "its_standard_error_over_the_cells": 0.003, "by_cell_at_300_k_w_per_m_k": {"1": 0.132, "2": 0.12, "3": 0.13, "4": 0.14, "5": 0.13}, "thermal_diffusivity_at_300_k_mm2_per_s": 0.104, "by_temperature_w_per_m_k": {"100 K": 0.119, "150 K": 0.125, "200 K": 0.128, "250 K": 0.129, "300 K": 0.13, "400 K": 0.131, "500 K": 0.132, "600 K": 0.132}, "notes_on_the_results": {"cautions": ["In cells 1 and 5, some interpolated modes away from Γ are imaginary, and are left out.", "Cell 3: Its response to a field was very uneven, or off by over 10% by the program's estimate, so it was run again without the field."]}}, "minimum_thermal_conductivity": {"method": "Cahill and Pohl's formula, for comparison, with the speeds of sound from Voigt's averages of VASP's r²SCAN+rVV10 elastic constants. For those a learned potential proposed how the ions follow a strain.", "known_error": "It reads high. For about 35 chalcogenides, the value at 300 K was a median 1.3 times the measured one, and 1.1 to 2.1 for eight in ten. Such cells' Young's moduli average about 14% under the measured ones, so the speeds are probably a little low.", "longitudinal_and_transverse_speeds_km_per_s": [2.28, 1.25], "at_300_k_w_per_m_k": 0.27, "at_high_temperature_w_per_m_k": 0.27}, "thermodynamics": {"method": "Our harmonic sums over the same r²SCAN+rVV10 modes of our DFT code, at constant volume.", "known_error": "They weren't checked against measurements. They leave out anharmonicity, expansion, the glass transition and the configurational entropy.", "heat_capacity_j_per_g_k": {"100 K": 0.217, "150 K": 0.263, "200 K": 0.29, "250 K": 0.306, "300 K": 0.316, "400 K": 0.327, "500 K": 0.332, "600 K": 0.336}, "vibrational_entropy_at_300_k_j_per_k_and_mole_of_atoms": 39.1, "zero_point_energy_mev_per_atom": 32.4}, "vibrations": {"method": "Our sums over the same harmonic r²SCAN+rVV10 modes and Allen–Feldman diffusivities of our DFT code, with the cells pooled. A participation ratio is 1 where all atoms share a mode's energy equally.", "known_error": "They weren't checked against measurements. In four cells of various glasses, VASP's wavenumbers agreed within about 5 cm⁻¹ (root mean square). So small a cell describes the lowest band poorly, and overstates a localised mode's participation ratio.", "columns": ["per cent of the modes", "their mean diffusivity in mm²/s", "per cent of the conductivity at 300 K", "their mean participation ratio at Γ", "per cent of the infrared intensity at Γ, by the Born charges of cell 5"], "by_wavenumber_per_cm": {"0 to 50": [17.2, 0.283, 50.4, 0.34, 1.7], "50 to 100": [21.8, 0.138, 31.1, 0.35, 4.9], "100 to 150": [15.7, 0.069, 11.0, 0.27, 6.1], "150 to 200": [13.4, 0.033, 4.4, 0.16, 11.8], "200 to 250": [2.9, 0.011, 0.3, 0.06, 5.4], "250 to 300": [4.5, 0.008, 0.3, 0.03, 9.1], "300 to 350": [9.8, 0.011, 0.9, 0.06, 17.1], "350 to 400": [8.3, 0.019, 1.3, 0.1, 29.7], "400 to 450": [4.3, 0.01, 0.3, 0.07, 13.1], "450 to 500": [1.9, 0.0, 0.0, 0.02, 1.1], "500 to 550": [0.2, 0.0, 0.0, 0.02, 0.0]}}, "notes_on_the_results": {"remarks": ["One melt gave no relaxation. The relaxation stalled."]}, "run_times": ["r²SCAN+rVV10 relaxation, perturbation theory and Allen–Feldman sums in our DFT code, 4 runs (100 atoms): 647 to 759 s each on 16 vCPUs (AMD EPYC).", "r²SCAN+rVV10 relaxation, perturbation theory with a field and Allen–Feldman sums in our DFT code, 2 runs (100 atoms): 759 to 1,025 s each on 16 vCPUs (AMD EPYC)."]}